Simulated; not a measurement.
{"formula": "Ra6NpO8", "space_group": "Fm-3m", "property": "band gap", "method": {"name": "HSE06, without phonons or spin–orbit coupling", "program": "dft", "known_error": "We have no test on such magnets, and in our tests on four magnetic dioxides of actinides HSE06 missed the measured gap by 0.3 eV on average."}, "notes": ["HSE06 with spin–orbit coupling isn't set up here for magnets.", "Spin–orbit coupling, which is left out, splits a partly filled f shell, and may change this gap markedly.", "The remaining notes are on the crystal's structure and ground state.", "Nearly all the compounds of Ra from which the hull is built are copies of like elements' compounds, so a missing competing phase is likelier than usual.", "A partly filled 5f shell has several states in r²SCAN, and a calculation can end in one that is up to 0.1 eV per atom above the lowest, with another gap and another ranking of the magnetic orders.", "The ground state's moments on neptunium are the spins alone, without the orbital moments that spin–orbit coupling brings. The real moments on neptunium, and their order, may be quite different, or they may vanish.", "r²SCAN can give a metal moments that are too large, or that the real one lacks, and can choose the wrong order."], "caution": "Some of these results are doubtful; see the notes after them.", "structure": {"cell": {"a": 11.241}, "sites": [["Ra", "24d", 0, 0.25, 0.25], ["Np", "4a", 0, 0, 0], ["O", "8c", 0.25, 0.25, 0.25], ["O", "24e", 0.1946, 0, 0]], "relaxed_in": "r²SCAN", "starting_structure": "a guess, made by putting other elements into another crystal's structure, with its cell estimated from like compounds, by learned potentials and a fit to DFT's volumes"}, "values": {"band_gap_eV": 0.51, "gap_type": "direct", "valence_top_at": "Γ", "conduction_bottom_at": "Γ", "least_direct_gap_eV": 0.51, "band_gap_with_spin_orbit_eV": null}, "ground_state": {"method": "r²SCAN", "program": "dft", "energy_above_hull_meV_per_atom": 50, "band_gap_eV": 0.0, "band_gap_with_spin_orbit_eV": 0.0, "magnetic_order": "ferromagnetic"}, "notes_on_the_results": {"notes": ["Both edges belong to the majority spin.", "HSE06's state is the lower of two that were found with the d or f orbitals filled differently, by 6 meV per atom.", "The structure was relaxed as a metal's, since r²SCAN leaves it no gap.", "The remaining notes are on the crystal's structure and ground state.", "A distortion to a lower symmetry shifts atoms by up to 0.01 Å, which is averaged out in the structure that is given.", "The ground state's Fermi level lies about 0.8 eV above a gap of about 0.5 eV, with 2 electrons between them for every 15 atoms. r²SCAN puts the filled 5f levels of neptunium too high and the empty ones too low, which can close a gap, and then makes its magnetic order unreliable. Such salts are usually insulators, so the real crystal may well have a gap."]}, "run_times": {"this_property": ["HSE06 single point with band energies, 3 runs (15 atoms, 16 k-points, spin-polarised): from 8.1 min (bands at 4 k-points) to 20 min (bands at 9 k-points) on 32 vCPUs (Intel Xeon), summing to 39 min.", "PBEsol+U single point, 4 runs (15 atoms, 2×2×2 k-mesh, spin-polarised): 27 s to 3.5 min each on 4 vCPUs (Intel Xeon), summing to 7.7 min.", "PBEsol+U search for the lowest filling of the orbitals (15 atoms, 2×2×2 k-mesh, spin-polarised, light settings): 8.5 min on 4 vCPUs (Intel Xeon).", "Together these used 22 vCPU-hours."]}}